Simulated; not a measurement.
{"formula": "SmYb4O(BO3)3", "space_group": "Cm", "property": "orbital make-up of the electronic states", "method": {"name": "r²SCAN, with Löwdin's projections of the states", "program": "our DFT code", "known_error": "In our tests on 61 crystals, our DFT code and VASP agreed within 0.05 eV on a centre and 1 point on a share nine times in ten, but another choice of orbitals often changes a share by 10 to 60% of itself, and typically moves a centre by 0.1 eV, or by 0.3 for an early metal's d and 0.7 for a metal's p."}, "notes": ["Our DFT code projects the states on free atoms' orbitals, made orthogonal by Löwdin's method, and our own script averages over energy, so counts and shares are approximate.", "A shell's centre is the mean energy of the middle 80% of its filled states, over all its element's atoms, and its marks are the means around their 10% and 90% points. Its count includes its share of the bonds, so a formally empty shell has one too.", "What a shell has below the lowest energy that is counted, as in the 2s bands of N, O and F, is left out, so its count can be short.", "Energies are from the valence-band top, and states are counted down to −12 eV. A shell may have gaps between its marks, so its centre is a mean and needn't be a level. Weight in a distant band can pull a mark far out, and the centre too.", "The shares of the highest filled and the lowest empty state are means over any states that are degenerate with them. Those within 0.3 eV can differ, since a flatter band nearby can outweigh that state.", "The rest of the states lies in shells that aren't named, such as most elements' outer s, or in no orbital, as between the atoms. Most metals' empty p shells aren't projected on, so their neighbours' counts and shares take in part of that weight.", "The d shells of Sm and Yb are wide enough to take in part of the neighbours' states, so their weight in the filled states can be too high.", "These states are calculated without spin–orbit coupling, which would split Yb 4f, and could mix or swap the make-up of the band edges.", "The remaining notes are on the crystal's structure and ground state.", "Sm is calculated as trivalent, with its 4f electrons held in the core, so their moment and levels are left out. Its PAW file is pslibrary's, regenerated with an added f projector that was set by agreement with VASP.", "r²SCAN binds trivalent Yb too weakly, by about 0.6 eV for each Yb atom beyond its usual error, and divalent YbCl₂ by 0.4, in our tests against measurement.", "r²SCAN puts ytterbium's filled 4f states too high, so the real gap may be much wider than r²SCAN's.", "The ground state's values with spin–orbit coupling are our DFT code's without it, plus the changes that VASP finds in r²SCAN, since our DFT code can't add it with our PAW files that hold 4f electrons in the core."], "structure": {"cell": {"a": 8.087, "b": 16.012, "c": 3.613, "beta": 101.5}, "sites": [["Sm", "2a", 0.0014, 0, 0.0018], ["Yb", "4b", 0.1424, 0.3887, 0.3283], ["Yb", "4b", 0.2624, 0.1822, 0.6536], ["B", "2a", 0.378, 0, 0.7004], ["B", "4b", 0.4496, 0.3051, 0.0862], ["O", "2a", 0.2041, 0, 0.6053], ["O", "2a", 0.8237, 0, 0.4209], ["O", "4b", 0.0881, 0.144, 0.0772], ["O", "4b", 0.2919, 0.327, 0.8863], ["O", "4b", 0.4639, 0.075, 0.7494], ["O", "4b", 0.4693, 0.2318, 0.2884]], "relaxed_in": "r²SCAN", "starting_structure": "a guess, made by putting other elements into another crystal's structure, and relaxing or resizing it with learned potentials"}, "values": {"filled_shells": {"Sm 5d": {"electrons_per_atom": 1.2, "centre_eV": -6.98, "lower_mark_eV": -9.6, "upper_mark_eV": -3.4}, "Yb 5d": {"electrons_per_atom": 0.9, "centre_eV": -7.31, "lower_mark_eV": -9.9, "upper_mark_eV": -3.6}, "Yb 4f": {"electrons_per_atom": 13.8, "centre_eV": -0.16, "lower_mark_eV": -0.3, "upper_mark_eV": -0.1}, "B 2p": {"electrons_per_atom": 1.1, "centre_eV": -9.0, "lower_mark_eV": -9.5, "upper_mark_eV": -7.5}, "O 2p": {"electrons_per_atom": 4.9, "centre_eV": -7.19, "lower_mark_eV": -9.9, "upper_mark_eV": -5.5}}, "shares_within_0.3_eV_of_the_valence_band_top_percent": {"Yb 4f": 98}, "shares_within_0.3_eV_of_the_conduction_band_bottom_percent": {"Yb 4f": 28, "Yb 5d": 20, "Sm 5d": 9, "O 2p": 5, "B 2p": 1, "the rest": 37}, "shares_of_the_highest_filled_state_percent": {"Yb 4f": 98, "O 2p": 2}, "shares_of_the_lowest_empty_state_percent": {"Yb 4f": 66, "Yb 5d": 6, "O 2p": 1, "the rest": 27}}, "ground_state": {"method": "r²SCAN", "program": "our DFT code", "energy_above_hull_meV_per_atom": 49, "magnetic_order_without_the_4f_moments_of_Sm": "none"}, "run_times": {"this_property": ["Our DFT code, r²SCAN single point with density of states (18 atoms, 250 k-points, 1,024-point k-mesh for the density of states): 3.3 min on 16 vCPUs (Intel Xeon)."]}}